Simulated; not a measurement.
{"formula": "ScNi2Zn3", "space_group": "P6/mmm", "property": "optical response and colour of a metal", "method": {"name": "r²SCAN", "program": "dft", "known_error": "In our tests on 21 metals, its reflectance near 633 nm missed the measured one by 4 percentage points in the median, but by 19 to 28 in copper, TiN and AuAl₂, and in an earlier test by 38 in VN."}, "notes": ["The spectrum is that of independent particles, without local fields or spin–orbit coupling. The free electrons' damping isn't calculated, but taken as 0.1 eV. The transitions between bands are smeared by 0.1 eV, and their lifetimes, which would smooth peaks and dips, are left out.", "A reflectance is a flat surface's at normal incidence, and the colour is that of its mirror reflection in daylight. They and ε are means over polarisations. The film is free-standing and has that mean ε, and the sunlight is AM1.5G. The sphere is far smaller than the wavelength, and a value for a range is a mean over photon energy. The dip is the lowest clear local minimum from 390 to 750 nm, and its place is only rough.", "The lowest plasmon is taken as the first energy at which ε₁ rises through zero with an ε₂ under 2, or under 5 if that zero is sharp. The strongest peak of energy loss can lie far higher."], "caution": "The crystal's structure or ground state is in some doubt; see the notes after the results.", "structure": {"cell": {"a": 4.925, "c": 4.034}, "sites": [["Sc", "1a", 0, 0, 0], ["Ni", "2c", "1/3", "2/3", 0], ["Zn", "3g", 0.5, 0, 0.5]], "relaxed_in": "r²SCAN", "starting_structure": "a calculated one from the Alexandria database"}, "values": {"unscreened_plasma_energy_of_free_electrons_eV": 5.74, "least_unscreened_plasma_energy_over_polarisations_eV": 5.04, "polarisation_of_plasmon_and_onset": "along c", "lowest_plasmon_eV": 5.48, "interband_onset_eV": null, "reflectance_percent": {"450 nm": 51, "550 nm": 51, "633 nm": 48, "650 nm": 50}, "permittivity_at_633_nm": {"ε1": -2.2, "ε2": 13}, "dip_in_reflectance": {"wavelength_nm": 610, "reflectance_percent": 47}, "interband_ε2": {"0.5 eV": 39, "0.75 eV": 27, "1 eV": 25, "1.25 eV": 15, "1.5 eV": 14, "2 eV": 12, "3 eV": 17, "5 eV": 4.5}, "plasmonic_quality_−ε1/ε2_at_633_nm": 0.17, "colour_CIELAB": {"L*": 76, "a*": -2, "b*": -2, "C*": 2}, "sunlight_absorbed_by_an_opaque_piece_percent": 37, "daylight_through_a_10_nm_film_percent": 31, "width_of_hyperbolic_range_eV": 0.0, "absorption_of_a_small_sphere_in_water_um2_per_um3": {"400 to 700 nm": 16, "700 to 1350 nm": 6.4}, "mean_interband_ε2_from_800_to_2500_nm": 23}, "ground_state": {"method": "r²SCAN", "program": "dft", "energy_above_hull_meV_per_atom": 18, "magnetic_order": "none"}, "notes_on_the_results": {"notes": ["The free electrons' plasma energy is 5.74 eV (5.0 across c and 6.9 along c). The plasmon is given for light polarised along c, where the crystal conducts best. With the transitions between bands, the lowest plasmon lies at 5.48 eV, where that polarisation's ε₁ rises through zero and ε₂, with the free electrons' part, is 3.3. With such a loss a zero counts only if its width is under a fifth of its energy, and this one's width is 0.74 eV. By axis, the lowest plasmons are: none under 8 eV (a zero at 1.94 eV is too damped) across c and 5.48 eV along c.", "Up to 8 eV, the mean ε₂ of the transitions between bands has local peaks of 17 at 3.0 eV and 6.7 at 6.6 eV. For light polarised along c, the ε₂ of the transitions between bands is already over 1 at 0.3 eV, the lowest energy that is looked at, so no onset is given. A clear window, in which it stays under 1 just above the plasmon, is looked for only where the plasmon lies under 5 eV.", "At 633 nm, by axis, ε is 0.66 + 9.9i across c and −7.9 + 18i along c. Depending on the polarisation, it reflects 41% across c and 62% along c, a contrast of 21 points.", "Between 0.5 and 5 eV, a small sphere of it in water absorbs with its most prominent peak at 1.90 eV, where its cross-section for each volume is 16 μm² per μm³ and ε is −1.4 + 10i for the polarisation that absorbs most. By 5 eV that cross-section has risen further, to 111. The sphere's plasmon needs ε₁ near −3.5 and a small ε₂.", "From 1.94 eV to 2.97 eV, ε₁ is negative for one polarisation and positive for another, and that is the widest of several such stretches. But to count as hyperbolic it has to be larger in size than ε₂ in both, and no such range is 0.05 eV wide. Within that stretch it comes nearest at 2.12 eV, where ε is 5.2 + 12i across c and −8.7 + 16i along c.", "The remaining notes are on the crystal's structure and ground state.", "The crystal lies 18 meV per atom above another structure of this formula, one from our own calculations in space group Imm2."]}, "run_times": {"this_property": ["r²SCAN single point with independent-particle optics (6 atoms, 891 k-points, 42 empty bands): 5.0 min on 4 vCPUs (AMD EPYC)."]}}